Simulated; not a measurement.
{"formula": "Li3At2Cl", "space_group": "Imm2", "property": "refractive index and optical absorption", "method": {"name": "r²SCAN with spin–orbit coupling, by independent particles, with the shift that would give HSE06's gap without the coupling, and without excitons, local fields or phonons", "program": "dft", "known_error": "In our tests it missed 15 measured gaps of compounds of Tl, Pb or Bi by 0.4 eV on average, mostly too low, and eight refractive indices were 4% too high."}, "notes": ["Each transition is smeared by 0.1 eV, which limits how well an onset is placed.", "The onsets rest on HSE06's gap, which is too narrow in such halides, and leave out excitons, which lower a real edge and so take back part of that error. In our tests on five, that gap lay from 1.5 eV under the measured edge of absorption to 0.3 above it.", "The remaining notes are on the crystal's structure and ground state.", "Nearly all the compounds of At from which the hull is built are copies of like elements' compounds, so a missing competing phase is likelier than usual.", "Spin–orbit coupling, left out unless a result names it, is strong in At. In our r²SCAN tests it raised four astatides' formation energies by 0.2 eV per At atom, lowered KAtF₄'s by as much, and narrowed the astatides' gaps by up to 0.9 eV.", "The gap in r²SCAN+rVV10 is typically 20 to 30% too narrow, by our tests.", "With spin–orbit coupling a gap in r²SCAN+rVV10 is usually too narrow, so it needn't be nearer the real one than the gap without."], "structure": {"cell": {"a": 4.415, "b": 13.35, "c": 6.019}, "sites": [["Li", "2a", 0, 0, 0], ["Li", "4d", 0, 0.3543, 0.1016], ["At", "4d", 0, 0.1617, 0.3116], ["Cl", "2b", 0, 0.5, 0.3215]], "relaxed_in": "r²SCAN+rVV10", "starting_structure": "a guess, made by putting other elements into another crystal's structure, with its cell estimated from like compounds, by learned potentials and a fit to DFT's volumes"}, "values": {"refractive_index_at_long_wavelengths": 1.89, "electronic_permittivity": 3.57, "refractive_index_at_589_nm": 1.95, "refractive_index_at_589_nm_by_polarisation": {"along a": 1.95, "along b": 1.95, "along c": 1.96}, "birefringence_at_long_wavelengths": 0.011, "birefringence_at_589_nm": 0.013, "abbe_number": 18, "onset_of_direct_absorption_at_1_per_μm_eV": 3.5, "onset_above_band_gap_eV": 0.1, "onset_of_direct_absorption_at_10_per_μm_eV": 4.63, "direct_absorption_at_589_nm_per_μm": 0, "efficiency_of_an_ideal_solar_cell_0.5_μm_thick_by_direct_absorption_percent": 1.3}, "ground_state": {"method": "r²SCAN+rVV10", "program": "dft", "energy_above_hull_meV_per_atom": 37, "magnetic_order": "none"}, "notes_on_the_results": {"notes": ["Every transition is moved up by 0.31 eV, which without the coupling would make the least direct gap 4.09 eV, as in HSE06. The coupling narrows r²SCAN's least direct gap by 0.69 eV, to 3.09 eV, which the shift makes 3.40 eV. It narrows r²SCAN's band gap by 0.59 eV, and the same change turns the 3.99 eV in HSE06 into 3.39 eV.", "Some polarisation reaches 1 per μm at 3.42 eV, and at 3.67 eV all of them do, a spread of 0.25 eV. By axis, it is first reached at 3.42 eV along a, 3.60 eV along b and 3.67 eV along c.", "Up to 10 eV, the mean ε₂, smoothed by 0.1 eV, has peaks of 4.7 at 6.4 eV and 5.2 at 7.5 eV.", "Without the coupling, by the same functional and shift, absorption would reach 1 per μm at 4.23 eV, which is 0.24 eV above its band gap of 3.99 eV; the spread between polarisations would be 0.47 eV; the index at 589 nm would be 1.92; the Abbe number would be 23.3; a film's efficiency would be 0.0%."]}, "run_times": {"this_property": ["r²SCAN single point, 2 runs (6 atoms): 12 s (48 k-points) and 26 s (240 k-points) on 4 vCPUs (Intel Xeon).", "r²SCAN single point with band energies, 2 runs (6 atoms, 48 k-points): 13 s (bands at 8 k-points) and 24 s (bands at 78 k-points) on 4 vCPUs (Intel Xeon).", "HSE06 single point with band energies (6 atoms, 36 k-points, bands at 2 k-points): 21 s on 16 vCPUs (Intel Xeon).", "r²SCAN+SOC single point with band energies (6 atoms, 48 k-points, with a search for the band edges over many further k-points): 34 s on 16 vCPUs (Intel Xeon).", "r²SCAN+SOC single point with independent-particle optics (6 atoms, 135 k-points, 8,640-point k-mesh for the optics, 64 empty bands): 22 min on 32 vCPUs (Intel Xeon).", "r²SCAN single point with independent-particle optics (6 atoms, 135 k-points, 8,640-point k-mesh for the optics, 32 empty bands): 6.1 min on 16 vCPUs (Intel Xeon).", "r²SCAN single point with independent-particle optics (6 atoms, 120 k-points, 32 empty bands, k·p interpolation between the k-points): 4.0 min on 4 vCPUs (Intel Xeon).", "Together these used 14 vCPU-hours."]}}